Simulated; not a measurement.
{"formula": "CsNa2BSe3", "space_group": "Pmmn", "property": "spin–orbit splittings at the band edges", "method": {"name": "r²SCAN with spin–orbit coupling", "program": "dft", "known_error": "In our tests on 11 semiconductors with no atom heavier than tellurium, r²SCAN's split-off energies were typically 5% under the measured ones (in Carrier and Wei, arXiv:cond-mat/0403409), while its gaps are usually too narrow, and its spin splittings have had only one test against measurement (Sakano et al., arXiv:1205.3005)."}, "notes": ["The bands, and so the gap, were made self-consistent with spin–orbit coupling, with no atom moved.", "The crystal has an inversion, which with time reversal keeps every level twofold, so no band's spins are split.", "Coordinates of k are in the reciprocal axes of the conventional cell.", "The remaining notes are on the crystal's structure and ground state.", "The gap in r²SCAN+rVV10 is typically 20 to 30% too narrow, by our tests."], "values": {"r²SCAN_gap_without_the_coupling_eV": 2.32, "r²SCAN_gap_with_the_coupling_eV": 2.31, "valence_top_at": "zone-boundary point k = (0, 0, 0.5)", "conduction_bottom_at": "Γ", "valence_spin_splitting_meV": 0, "valence_spin_splitting_coefficient_α_eV_Å": 0, "conduction_spin_splitting_meV": 0, "conduction_spin_splitting_coefficient_α_eV_Å": 0}, "structure": {"origin_choice": 2, "cell": {"a": 7.325, "b": 7.61, "c": 7.05}, "sites": [["Cs", "2a", 0.25, 0.25, 0.1046], ["Na", "4e", 0.25, 0.5295, 0.6257], ["B", "2b", 0.25, 0.75, 0.2283], ["Se", "2b", 0.25, 0.75, 0.9529], ["Se", "4f", 0.52, 0.25, 0.6274]], "relaxed_in": "r²SCAN+rVV10", "starting_structure": "a calculated one, made by putting other elements into a structure from the Materials Project or the Crystallography Open Database and relaxing it with the learned potential PET-OMat"}, "ground_state": {"method": "r²SCAN+rVV10", "program": "dft", "energy_above_hull_meV_per_atom": 6, "magnetic_order": "none"}, "notes_on_the_results": {"notes": ["Without the coupling, neither edge is a threefold level that lies clear of the other bands, so no split-off energy is given."]}, "run_times": {"this_property": ["r²SCAN single point, 2 runs (14 atoms): 11 s (36 k-points) and 23 s (96 k-points) on 4 vCPUs (Intel Xeon).", "r²SCAN single point with band energies (14 atoms, 36 k-points, bands at 35 k-points): 8 s on 16 vCPUs (AMD EPYC).", "r²SCAN single point with band energies (14 atoms, 36 k-points, bands at 8 k-points): 15 s on 4 vCPUs (Intel Xeon).", "r²SCAN+SOC single point with band energies (14 atoms, 36 k-points, with a search for the band edges over many further k-points): 13 s on 16 vCPUs (AMD EPYC).", "Together these used 8.9 vCPU-minutes."]}}